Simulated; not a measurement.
{"material": "amorphous Ta₈₀Si₁₂Zn₈ oxide", "family": "optical oxide films and glasses", "design": {"base": "Ta", "second": "Si", "second_percent": 12, "third": "Zn", "third_percent": 8, "fourth": null, "fourth_percent": 0}, "nominal_atomic_percent": {"O": 69.88, "Si": 3.61, "Ta": 24.1, "Zn": 2.41}, "method": "One cell of this glass, which learned potentials quenched from the melt and DFT then relaxed. One cell's values scatter about the glass's. Springs kept the hot anions from pairing. So fast a quench leaves more disorder than a real glass has, and the composition may really crystallise or unmix. VASP then calculated the cells in r²SCAN+rVV10 at one k-point, without spin. A cell counts as relaxed if no force is over 0.15 eV/Å. A learned potential proposes how the ions follow a strain or a field, and directions in which it slides are pinned. That can leave one cell's modulus a fifth too high. The moduli are Voigt's averages, an upper bound. Neighbours are counted within 1.32 times the cation's usual distance to its three nearest anions, and their means are over the cations. The mean bond length averages each kind of bond's median. The formation energy is from the elements' crystals and molecules, whose runs had their own cutoff and k-meshes, with no correction. The electrons' responses are plain r²SCAN's. The spectrum is of independent electrons on a finer mesh, with the empty bands raised by HSE06's shift. Tauc's line is fitted where α is 30,000 to 200,000 per cm, and no gap is given where it ends well below the cells' lowest transitions. The index is at 633 nm, from ε∞ in a finite field, with that spectrum's dispersion.", "check_against_measurements": {"summary": "Against measurements on dense films and bulk glasses of oxides and oxynitrides, this method's mean error, and its root-mean-square error in a change, were: density 1% low and 5% (45 cases); Young's modulus 18% low and 21% (29 cases); index 1% high and 3% (34 cases); dielectric constant κ 3% low and 37% (76 cases); Tauc gap 13% low and 23% (31 cases, and 1 with no value). Over amorphous materials of all sorts, they were 1% high and 2% for 50 bond lengths, and 1% high and 13% for 53 coordination numbers. No formation energy or thermal conductivity was compared.", "properties": {"density": {"bar": "met", "least_change_taken_as_resolved": "12%"}, "Young's modulus": {"bar": "missed, with an error in a change of 21% (23% among films), against a bar of 11% and 64% for predicting no change", "least_change_taken_as_resolved": "26%"}, "refractive index": {"bar": "missed, with an error in a change of 4.1% among films, against a bar of 3.5% and 19% for predicting no change", "least_change_taken_as_resolved": "7%"}, "dielectric constant κ": {"bar": "missed, with an error in a change of 37% (45% among films), against a bar of 15% and 90% for predicting no change", "least_change_taken_as_resolved": "57%"}, "Tauc gap": {"bar": "missed, with an error in a change of 23%, against a bar of 9% and 39% for predicting no change", "least_change_taken_as_resolved": "26%"}, "mean bond length": {"bar": "missed, with an error in a change of 2.7% among films, against a bar of 2% and 22% for predicting no change", "least_change_taken_as_resolved": "4%"}, "mean coordination number": {"bar": "missed, with an error in a change of 13% (15% among films), against a bar of 10% and 69% for predicting no change", "least_change_taken_as_resolved": "17%"}}}, "atoms_in_the_cell": {"O": 70, "Si": 4, "Ta": 24, "Zn": 2}, "density_g_per_cm3": 6.932, "mean_coordination": 5.333, "mean_bond_length_angstrom": 1.916, "formation_energy_ev_per_atom": -2.959, "failures": ["It gave no elastic constants. They came out unstable, which this method's noise can cause."], "structure_from_the_learned_potential": {"cubic_cell_side_angstrom": 11.187, "positions_angstrom": {"O": [[11.101, 8.764, 0.204], [5.288, 0.942, 7.801], [1.331, 1.35, 0.844], [9.472, 3.401, 5.903], [0.485, 7.531, 9.018], [5.504, 5.434, 4.211], [10.855, 8.432, 4.064], [2.101, 10.178, 0.158], [9.633, 1.295, 1.048], [9.508, 8.918, 8.934], [0.636, 10.19, 2.566], [4.059, 0.861, 1.665], [10.963, 3.054, 10.34], [2.543, 7.956, 10.187], [1.75, 7.65, 1.712], [4.146, 10.423, 9.599], [1.817, 9.711, 5.281], [10.208, 6.235, 7.136], [1.78, 10.162, 8.373], [0.41, 5.415, 4.492], [6.837, 1.602, 1.596], [7.35, 2.349, 7.415], [3.223, 9.481, 2.9], [3.239, 5.627, 10.93], [8.817, 1.187, 9.467], [6.015, 2.663, 10.086], [2.184, 1.226, 3.095], [5.867, 8.35, 8.852], [6.941, 6.868, 2.198], [6.329, 10.204, 2.396], [9.803, 4.009, 2.146], [2.657, 1.781, 8.41], [2.921, 3.453, 3.69], [4.554, 3.696, 1.694], [9.264, 8.907, 1.928], [10.72, 6.437, 2.077], [0.163, 2.869, 3.888], [10.981, 11.017, 9.771], [8.518, 3.566, 11.076], [3.158, 7.357, 5.105], [5.826, 5.29, 0.237], [9.672, 11.111, 4.379], [7.188, 8.815, 0.222], [5.963, 1.749, 4.326], [0.658, 0.802, 5.21], [9.351, 3.702, 8.452], [4.177, 6.433, 2.226], [4.519, 10.975, 4.272], [9.695, 1.246, 6.955], [6.395, 11.169, 10.402], [7.72, 8.723, 4.087], [7.641, 10.734, 8.091], [8.768, 2.112, 3.513], [6.687, 10.596, 5.678], [5.358, 8.349, 5.134], [1.318, 3.337, 6.264], [3.201, 2.841, 11.067], [10.036, 5.583, 10.054], [7.863, 6.659, 8.683], [1.563, 4.685, 8.449], [4.211, 4.176, 8.826], [5.656, 6.422, 7.112], [3.531, 1.77, 5.902], [4.584, 8.625, 0.505], [4.013, 10.338, 6.543], [7.17, 4.074, 2.46], [7.462, 8.258, 6.684], [3.64, 4.719, 6.295], [10.387, 9.926, 6.732], [1.529, 4.146, 1.656]], "Si": [[6.85, 8.998, 5.388], [6.726, 7.397, 7.845], [8.919, 2.684, 7.283], [9.65, 4.007, 10.015]], "Ta": [[3.336, 11.182, 8.168], [4.678, 3.947, 10.65], [11.091, 10.034, 5.02], [5.325, 0.724, 5.81], [7.48, 8.653, 2.153], [9.79, 6.958, 8.716], [1.066, 9.161, 9.953], [6.896, 1.274, 9.085], [3.294, 7.231, 0.796], [2.785, 3.587, 7.674], [5.799, 5.322, 2.19], [0.143, 4.785, 2.814], [11.073, 8.279, 2.106], [4.557, 6.169, 5.588], [10.05, 1.782, 4.796], [5.643, 0.711, 2.686], [10.957, 1.315, 11.005], [2.251, 10.807, 1.889], [3.525, 9.261, 4.782], [9.444, 10.722, 8.289], [5.718, 9.399, 10.391], [2.826, 2.766, 1.794], [2.019, 2.25, 4.817], [8.372, 2.826, 1.714]], "Zn": [[11.022, 4.803, 6.184], [1.894, 6.165, 9.523]]}}, "structure_relaxed_by_dft": {"cubic_cell_side_angstrom": 11.098, "positions_angstrom": {"O": [[10.886, 8.6, 0.336], [5.112, 0.912, 7.841], [1.369, 1.68, 1.41], [9.334, 3.111, 5.912], [0.692, 7.338, 9.079], [5.543, 5.362, 4.075], [10.665, 8.183, 4.156], [1.394, 10.749, 0.111], [9.59, 1.117, 0.954], [9.826, 8.757, 8.979], [0.632, 9.996, 2.648], [3.882, 1.092, 1.712], [10.966, 2.78, 10.152], [2.309, 8.457, 10.601], [1.654, 7.473, 1.91], [4.11, 10.149, 9.387], [1.773, 9.397, 5.249], [10.306, 6.119, 7.063], [1.593, 10.086, 8.334], [0.257, 5.208, 4.461], [6.706, 1.793, 1.521], [7.044, 2.172, 7.117], [3.317, 9.376, 2.619], [3.333, 5.924, 10.772], [8.517, 1.36, 8.946], [5.953, 2.857, 9.941], [2.353, 0.493, 3.696], [5.826, 8.055, 8.759], [7.028, 6.997, 2.116], [6.275, 10.349, 2.15], [10.093, 3.633, 1.865], [2.64, 1.754, 8.395], [2.874, 3.055, 3.543], [4.657, 3.861, 1.552], [9.238, 9.096, 2.085], [10.339, 6.317, 2.073], [0.227, 2.625, 3.888], [10.575, 11.0, 9.648], [8.508, 3.416, 10.883], [3.235, 7.307, 4.726], [5.943, 5.453, 0.107], [9.61, 10.868, 4.281], [7.359, 8.928, 0.1], [5.938, 1.859, 4.287], [0.56, 0.671, 5.439], [9.253, 3.602, 8.28], [4.305, 6.53, 2.143], [4.746, 10.852, 4.224], [9.375, 0.923, 6.793], [6.107, 0.186, 10.442], [7.441, 8.865, 4.027], [7.449, 10.23, 8.574], [8.693, 2.034, 3.405], [6.679, 10.583, 5.925], [5.251, 8.357, 5.32], [1.302, 3.219, 6.262], [3.128, 3.135, 10.79], [10.155, 5.342, 9.953], [7.972, 6.574, 8.584], [1.556, 4.524, 8.442], [4.242, 4.342, 8.619], [5.806, 6.207, 6.913], [3.576, 1.894, 5.923], [4.775, 8.594, 0.386], [3.859, 10.385, 6.385], [7.418, 4.265, 2.299], [7.496, 8.174, 6.619], [3.537, 4.779, 6.146], [10.09, 9.628, 6.699], [1.741, 4.538, 1.687]], "Si": [[6.763, 9.019, 5.451], [6.768, 7.225, 7.733], [8.677, 2.376, 7.325], [9.681, 3.782, 9.841]], "Ta": [[3.189, 11.024, 8.086], [4.688, 4.233, 10.443], [10.958, 9.792, 5.075], [5.344, 0.848, 5.808], [7.46, 8.825, 2.07], [9.887, 6.756, 8.667], [0.684, 9.162, 9.887], [6.567, 1.339, 9.046], [3.277, 7.466, 0.876], [2.793, 3.532, 7.564], [5.934, 5.457, 2.077], [0.148, 4.791, 2.712], [10.939, 8.123, 2.209], [4.589, 6.132, 5.436], [9.914, 1.617, 4.748], [5.541, 0.872, 2.646], [0.012, 1.172, 0.008], [2.163, 10.823, 2.001], [3.506, 9.226, 4.633], [9.233, 10.555, 8.239], [5.86, 9.361, 10.141], [2.899, 3.027, 1.597], [1.93, 2.029, 4.826], [8.365, 2.788, 1.635]], "Zn": [[10.825, 4.524, 6.159], [1.852, 5.955, 9.599]]}}, "run_times": ["melt and quench on the learned potential PET-MAD-S 1.6 (with VASP's single points, to correct its pressure), 6 runs (99 to 100 atoms): 6,594 to 7,176 s each on 4 vCPUs (AMD EPYC).", "r²SCAN+rVV10 relaxation in VASP, 6 runs (99 to 100 atoms): 624 to 4,375 s each on 16 vCPUs (AMD EPYC, Intel Xeon).", "r²SCAN response to a field in VASP, 4 runs (99 to 100 atoms): 1,636 to 3,107 s each on 16 vCPUs (AMD EPYC, Intel Xeon).", "r²SCAN+rVV10 force constants in VASP, 4 runs (99 to 100 atoms): 1,343 to 1,596 s each on 16 vCPUs (AMD EPYC, Intel Xeon).", "r²SCAN+rVV10 elastic constants in VASP, 5 runs (99 to 100 atoms): 1,626 to 2,378 s each on 16 vCPUs (AMD EPYC).", "HSE06 levels in VASP, 4 runs (99 to 100 atoms): 272 to 314 s each on 16 vCPUs (AMD EPYC, Intel Xeon).", "r²SCAN optical spectrum in VASP, 4 runs (99 to 100 atoms): 606 to 875 s each on 16 vCPUs (AMD EPYC, Intel Xeon).", "r²SCAN+rVV10 elastic constants in VASP, with no result: 2,348 s on 16 vCPUs (AMD EPYC)."]}